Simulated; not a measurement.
{"formula": "Cu2CdSnTe3S", "space_group": "Cm", "property": "point defect", "of": {"defect": "Co on Sn's site"}, "method": {"name": "DD-RSH-CAM supercell at one k-point, with the atoms held where r²SCAN+rVV10 left them after a search in PBEsol, and corrected for its size", "program": "VASP 6.6.1, with our DFT code for the band gap and the permittivities, our DFT code for the step to the valence-band top, and pydefect 0.10.1 for the correction", "known_error": "Only four levels of V to Ni in semiconductors were checked, which were 0.5 eV from measured ones on average and up to 1.2. Any check of this hybrid's levels against measurement, here or in the notes, used r²SCAN's step from the supercell's highest filled level to the valence-band top. None was repeated with the hybrid's own step, which is used here. That step is calculated in our DFT code, and is taken to be the same in VASP."}, "notes": ["Those differ slightly, which adds to the error of any difference between the runs, and can by itself fail a check.", "Where Co has a partly filled d or f shell, its levels are less sure, since its structures and spins come from semilocal functionals, and a hybrid too can misplace such a shell.", "Only the nearest neighbours are listed, so longer bonds may be left out.", "The remaining notes are on the crystal's structure and ground state.", "The ground state's two gaps alone don't show whether spin–orbit coupling has inverted the bands.", "r²SCAN+rVV10 puts Cu's and Ag's filled d levels too high, so such a compound's gap is typically 0.6 to 1.1 eV too narrow, and can close."], "caution": "Some of these results are doubtful; see the notes after them.", "structure": {"cell": {"a": 8.544, "b": 8.569, "c": 7.3, "beta": 125.2}, "sites": [["Cu", "4b", 0, 0.2241, 0], ["Cd", "2a", 0.4687, 0, 0.4588], ["Sn", "2a", 0.0053, 0, 0.4693], ["Te", "2a", 0.6062, 0, 0.1873], ["Te", "4b", 0.1336, 0.25, 0.763], ["S", "2a", 0.101, 0, 0.2046]], "relaxed_in": "r²SCAN+rVV10", "starting_structure": "a calculated one from the Open Quantum Materials Database"}, "values": {"host_band_gap_eV": 0.86, "stable_charges": [0, -1, -2], "transition_levels": [{"charges": "0/-1", "above_valence_band_eV": null, "below_conduction_band_eV": null}, {"charges": "-1/-2", "above_valence_band_eV": null, "below_conduction_band_eV": null}]}, "ground_state": {"method": "r²SCAN+rVV10", "program": "our DFT code", "energy_above_hull_meV_per_atom": 32, "magnetic_order": "none"}, "notes_on_the_results": {"notes": ["Charges from +1 to −3 were calculated, in a supercell of 48 atoms whose images lie 11.3 Å apart. There, at one mean-value k-point, away from Γ, VASP relaxed 25 defect structures with PBEsol, and then, with r²SCAN+rVV10, the best at each charge that the defect held. A relaxation stops, often at its first step in the second functional, once it is predicted to gain under 4 meV more in the first or 8 meV in the second, and that gain is counted. One that runs out of steps may have up to 50 meV left. The size correction (after Kumagai and Oba) uses a static permittivity of 12.5 to 14.3 by axis, from our DFT code's perturbation theory with r²SCAN. That functional gives this crystal a direct gap of only 0.22 eV, so the permittivity is a rough one, from a coarse k-mesh that avoids the points of high symmetry.", "VASP then ran DD-RSH-CAM on four of the defect's structures and on the perfect cell, with the atoms held. Those are the states that were stable in r²SCAN or might become so, with any other spin that lay lowest in PBEsol but that neither of the two could hold, and the hybrid hasn't tested any other charge. The valence-band top is the perfect cell's highest level, moved by DD-RSH-CAM's own step from its k-point to the true top, and the gap of 0.9 eV is DD-RSH-CAM's by our DFT code. These values leave out spin–orbit coupling, which narrows the ground state's gap by 0.08 eV. The step from the perfect cell's highest filled level to the valence-band top is 0.27 eV, by two DD-RSH-CAM runs in our DFT code on r²SCAN+rVV10's structures: the perfect supercell at its one k-point, and the crystal's own cell on a k-mesh. Having only one k-point shifts that level, usually downwards through the exact exchange, and counting the step from it cancels that error. DD-RSH-CAM's share of exact exchange falls from 100% at short range to 8% at long range, which is the inverse of the crystal's electronic permittivity, and is half way between at 0.4 Å. In our tests DD-RSH-CAM gives Cu₂O its measured gap, but makes those of CuCl, CuBr and CuI 0.5 to 0.8 eV too wide.", "A carrier is widely spread in the hybrid. In so small a cell its exchange with itself and the size correction then make its level too deep, so that isn't settled. In our tests such acceptors came out 0.15 to 0.35 eV deeper than measured.", "As the Fermi level rises through the gap, the defect's charge goes from 0 to −1, then −2. (0/−1) isn't settled, and came out 0.15 eV above the valence-band top and 0.72 eV below the conduction-band bottom. (−1/−2) isn't settled, and came out 0.30 eV above the valence-band top and 0.56 eV below the conduction-band bottom. No positive state was found to be stable in the gap (though the crossing (+1/0) lies only 0.20 eV inside the valence band).", "Counting from the valence-band top, the study from r²SCAN+rVV10's energies, in HSE06's gap of 0.7 eV, has (0/−1) at 0.10 eV; (−1/−2) at 0.60 eV. That puts (0/−1) 0.63 eV and (−1/−2) 0.12 eV below HSE06's conduction-band bottom. Not all of that study's levels are settled.", "At a charge of −1, with four unpaired electrons and 73% of the atoms' spin on one Co, it has 1 S at 2.24 Å and 3 Te at 2.57 Å, where Sn had 1 S at 2.49 Å and 3 Te at 2.78 Å. At a charge of −2, with three unpaired electrons and 96% of the atoms' spin on one Co, it has 1 S at 2.25 Å and 3 Te at 2.60 Å, where Sn had 1 S at 2.49 Å and 3 Te at 2.78 Å. At a charge of 0, with three unpaired electrons and 78% of the atoms' spin on one Co, it has 1 S at 2.23 Å and 3 Te at 2.56 Å, where Sn had 1 S at 2.49 Å and 3 Te at 2.78 Å.", "At a charge of +1, DD-RSH-CAM leaves a force of 1.7 eV/Å, net of any in the perfect cell, on an atom of a localised state that misses being stable by 0.20 eV, so that state might gain up to some tenths of an eV by relaxing. At a charge of 0 and −1 a carrier has a wide orbital, which in so small a cell gains up to 0.13 eV too much by exchange with itself, so it may be bound that much less."]}, "run_times": {"this_property": ["Our DFT code, r²SCAN DFPT permittivity and Born charges with their ground state (8 atoms, 180 k-points, 1,210-point k-mesh for the density and further k-points of its own for the field's response): 5.3 min on 16 vCPUs (AMD EPYC).", "Our DFT code, RPA@r²SCAN dielectric matrix at one q-point with its ground state (8 atoms, 4 k-points, 911 empty bands, 150 eV screening cutoff): 40 s on 16 vCPUs (AMD EPYC).", "Our DFT code, DD-RSH-CAM single point, 2 runs (8 atoms, 75 k-points): 2.2 to 2.6 min each on 16 vCPUs (AMD EPYC).", "Our DFT code, DD-RSH-CAM's screened stand-in single point with band energies, 2 runs (8 atoms, 75 k-points): 3.1 min (bands at 3 k-points) and 4.0 min (bands at 5 k-points) on 16 vCPUs (AMD EPYC).", "Our DFT code, r²SCAN single point, 2 runs (8 atoms): 8 s (45 k-points) and 16 s (180 k-points) on 4 vCPUs (AMD EPYC).", "Our DFT code, r²SCAN single point with band energies (8 atoms, 5×5×5 k-mesh, bands at 172 k-points): 20 s on 16 vCPUs (AMD EPYC).", "Our DFT code, r²SCAN single point with band energies, 2 runs (8 atoms, 5×5×5 k-mesh): 13 s (bands at 10 k-points) and 15 s (bands at 15 k-points) on 4 vCPUs (AMD EPYC).", "Our DFT code, HSE06 single point with band energies, 2 runs (8 atoms, 75 k-points): 96 s (bands at 5 k-points) and 2.2 min (bands at 3 k-points) on 16 vCPUs.", "Our DFT code, HSE06 single point (8 atoms, 75 k-points): 1.9 min on 16 vCPUs (Intel Xeon).", "Our DFT code, r²SCAN single point with band energies (8 atoms, 100 k-points, bands at 4 k-points): 23 s on 4 vCPUs (Intel Xeon 6975P-C).", "Our DFT code, r²SCAN DFPT permittivity and Born charges with their ground state (8 atoms, 45 k-points): 7.6 min on 4 vCPUs (AMD EPYC 9R45).", "Our DFT code, r²SCAN DFPT Γ-point phonons with their ground state (8 atoms, 45 k-points): 41 min on 4 vCPUs (Intel Xeon 6975P-C).", "pydefect, finite-size charge corrections, 29 runs: 1 to 3 s each on 4 vCPUs (AMD EPYC), summing to 70 s.", "Our DFT code, DD-RSH-CAM single point of the perfect supercell for the step to the valence-band top (48 atoms, 1 k-point): 62 s on 16 vCPUs (Intel Xeon).", "Our DFT code, DD-RSH-CAM single point with band edges for the step to the valence-band top (8 atoms, 125 k-points): 70 s on 16 vCPUs (Intel Xeon).", "Its runs, timed or not, include those on the perfect crystal, and the semilocal search for the defect's structures."]}}